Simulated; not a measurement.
{"formula": "SrMnSb2", "space_group": "P4/nmm", "property": "surface energy and work function", "of": {"face": "(0 0 1)", "terminations": ["Sr, with Sb at 1.50 Å beneath it as cut", "2 Sb, with Sr at 2.62 Å beneath it as cut"]}, "method": {"name": "r²SCAN+rVV10 on a slab", "program": "dft", "known_error": "In our r²SCAN tests on four faces of Fe and Ni, work functions were 0.25 to 1.0 eV too low, and Fe's mean surface energy matched measurement; other magnets' are untested."}, "notes": ["The slab was started in the crystal's magnetic order, and no other was tried at the face.", "The surface stress is rough: in our test on one face of a metal, it went from 0.8 to 1.9 N/m with the mesh and the thickness.", "The moments are sizes, for each element's outermost atoms, however deep those lie. Each is within a sphere whose radius is about 0.4 of its atom's shortest bond, so a change in that bond at the face changes the value by that alone.", "The cut breaks 20.7 Sr–Sb (3.42 Å) bonds per nm², for the two new faces together.", "The slab's two sides differ, so its energy and stress are their means, and any pair of numbers is in the order of the terminations.", "The slab is bare and stoichiometric. A learned potential (PET-OMat) chose its cut and starting positions, from which r²SCAN+rVV10 relaxed it, with its middle held. A reconstruction may have been missed, and no other thickness was tried.", "The values leave out spin–orbit coupling.", "The remaining notes are on the crystal's structure and ground state.", "r²SCAN+rVV10 can give a metal moments that are too large, or that the real one lacks, and can choose the wrong order."], "structure": {"origin_choice": 2, "cell": {"a": 4.391, "c": 11.572}, "sites": [["Sr", "2c", 0.25, 0.25, 0.2734], ["Mn", "2a", 0.75, 0.25, 0], ["Sb", "2b", 0.75, 0.25, 0.5], ["Sb", "2c", 0.25, 0.25, 0.8567]], "relaxed_in": "r²SCAN+rVV10", "starting_structure": "a calculated one from the Materials Project", "slab": {"atoms": 8, "thickness_A": 11.6, "surface_cell": {"a": 4.39, "b": 4.39, "gamma": 90.0}}}, "values": {"mean_surface_energy_J_per_m2": 1.14, "work_function_eV": [2.76, 5.25], "mean_tensile_surface_stress_averaged_over_directions_N_per_m": 1.0, "outer_atoms_move_out_from_slab_middle_A": [{"Sr": -0.34}, {"Sb": 0.08}], "moment_within_spheres_of_topmost_atoms_μB": [{"Mn": 4.04}, {"Mn": 4.04}], "their_moment_within_spheres_in_the_crystal_μB": [{"Mn": 4.13}, {"Mn": 4.13}]}, "ground_state": {"method": "r²SCAN+rVV10", "program": "dft", "energy_above_hull_meV_per_atom": 0, "magnetic_order": "antiferromagnetic"}, "notes_on_the_results": {"notes": ["Another cut of this face gives 0.97 J/m²."]}, "run_times": {"this_property": ["The learned potential PET-OMat, first guess at the structure, which DFT may not use (8 atoms): 10 s on 4 vCPUs (AMD EPYC).", "The learned potential PET-OMat, screening and relaxations of candidate slabs, 3 runs (at most 96 atoms): from 25 s (1 face) to 5.0 min (12 faces) on 16 vCPUs (AMD EPYC), summing to 6.0 min.", "r²SCAN+rVV10 relaxation in a fixed cell, 4 runs (spin-polarised, cell with vacuum): from 55 s (8 atoms, 81 k-points, 4 steps) to 3.1 min (24 atoms, 36 k-points, 6 steps) on 16 vCPUs (AMD EPYC), summing to 7.6 min.", "r²SCAN+rVV10 single point, 8 runs (spin-polarised): from 27 s (8 atoms, 169 k-points, cell with vacuum) to 2.2 min (24 atoms, 65 k-points, cell with vacuum) on 16 vCPUs (AMD EPYC), summing to 11 min.", "r²SCAN+rVV10 single point with band energies, 2 runs (24 atoms, bands at 21 k-points, spin-polarised, cell with vacuum): 3.0 min (65 k-points) and 3.5 min (52 k-points) on 16 vCPUs (AMD EPYC).", "Together these used 8.2 vCPU-hours.", "These runs were for 4 cuts of its faces together."]}}